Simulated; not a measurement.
{"formula": "NaEuS2", "space_group": "R-3m", "property": "electric field gradients and quadrupole couplings", "method": {"name": "r²SCAN", "program": "dft", "known_error": "In our tests on 74 crystals, none a known magnet or with a U, 83 quadrupole couplings lay typically 10% from the measured ones, but small ones can be far off, and in four salts with nearly degenerate d orbitals Fe's Mössbauer splittings were mostly 1.6 to 3 times too large."}, "notes": ["The gradients are for atoms at rest. Vzz is the tensor's principal value of largest size. A coupling is the size of eQVzz/h, for the isotope's tabulated quadrupole moment Q (Stone, IAEA, INDC(NDS)-0833, 2021).", "Spin–orbit coupling is left out, which can move the gradients at and beside Eu. In our tests it moved some heavy elements' by next to nothing, and Bi's in Bi₂Se₃ by over half.", "The gradients are those of the magnetic state, whose order, uneven filling of the orbitals or slight distortion can give a site a gradient or an asymmetry that the structure's symmetry forbids. Where it makes a site's atoms differ, the largest is given. An NQR line leaves out the hyperfine field of that order, which would split it.", "The remaining notes are on the crystal's structure and ground state.", "r²SCAN can make the volume of a compound of divalent Eu 5% too small. It also binds trivalent Eu too weakly, by about 0.6 eV for each Eu atom beyond its usual error, in our test against measurement.", "r²SCAN can choose the wrong magnetic order in a metal."], "caution": "Some of these results are doubtful; see the notes after them.", "structure": {"cell": {"a": 4.108, "c": 19.548}, "sites": [["Na", "3a", 0, 0, 0], ["Eu", "3b", 0, 0, 0.5], ["S", "6c", 0, 0, 0.2437]], "relaxed_in": "r²SCAN", "starting_structure": "a calculated one from the Materials Project"}, "values": {"sites": {"Na": {"Vzz_1e21_V_per_m2": -0.05, "asymmetry": 0.0, "Vzz_axis": "along c", "isotope": "23Na", "quadrupole_coupling_size_MHz": 0.13, "highest_NQR_line_MHz": 0.065}, "Eu": {"Vzz_1e21_V_per_m2": null}, "S": {"Vzz_1e21_V_per_m2": 1.35, "asymmetry": 0.0, "isotope": "33S", "quadrupole_coupling_size_MHz": 2.27, "highest_NQR_line_MHz": 1.13}}}, "ground_state": {"method": "r²SCAN", "program": "dft", "energy_above_hull_meV_per_atom": 38, "magnetic_order": "ferromagnetic", "kind_of_order_is_decided_in_this_method": false}, "notes_on_the_results": {"notes": ["In 10²¹ V/m², Vzz comes out as +4.66 (asymmetry 0.00) at Eu. That isn't given as a value, since the f shell isn't half full, and this calculation can't be relied on for which of its orbitals are filled.", "At S, a coarser mesh of k-points may change the gradient by up to a quarter, or by 0.04 × 10²¹ V/m² where it is small.", "The remaining notes are on the crystal's structure and ground state.", "Learned potentials relaxed some other structures of this formula and put them higher, and DFT didn't calculate them, so one may still be lower.", "Its Eu has a moment of about 6 μB, which marks it as trivalent, or nearly so. The real trivalent ion has no moment in its ground state, since its orbital moment, which is left out here, cancels its spin. r²SCAN also puts its one empty majority-spin 4f level at or just above the Fermi level, which closes any real gap or makes it far too narrow.", "The magnetic order is undecided, since the lowest states are too close to rank with confidence.", "r²SCAN puts europium's filled 4f states too high, which often closes a gap, and then makes its magnetic order unreliable. In that functional the crystal's electrons nearly fill whole bands, so the real one may well be a semiconductor."]}, "run_times": {"this_property": ["r²SCAN single point with electric field gradients, 2 runs (4 atoms, spin-polarised): 31 s (4,000 k-points) and 75 s (10,976 k-points) on 16 vCPUs (AMD EPYC)."]}}